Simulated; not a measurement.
{"material": "amorphous Zn₇₄Sn₂₆ oxide", "nominal_atomic_percent": {"O": 55.75, "Sn": 11.5, "Zn": 32.74}, "how_its_cells_were_made": "The learned potential PET-MAD-S 1.6 cooled 6 melts of about 100 atoms (starting temperature 3000 to 3600 K) at 66 to 240 K/ps, with its pressure corrected to DFT's, to 45% of their starting temperature, and then to 300 K in a few ps. VASP, in r²SCAN+rVV10 without spin, then relaxed each glass's atoms and volume at 0 K. Springs kept the hot anions from pairing. So fast a quench leaves more disorder than a real glass has, and the composition may really crystallise or unmix.", "cell": "Number 1 of 6. One cell's values scatter about the glass's.", "atoms_in_the_cell": {"O": 54, "Sn": 11, "Zn": 32}, "structure": {"method": "A learned potential's quench, last relaxed in r²SCAN+rVV10 by our DFT code.", "cubic_cell_side_angstrom": 10.621, "positions_angstrom": {"O": [[10.06, 9.49, 3.71], [7.32, 1.32, 7.51], [0.3, 4.31, 9.35], [1.26, 4.9, 4.74], [4.62, 5.88, 4.39], [2.25, 8.85, 7.75], [6.78, 6.5, 6.49], [7.5, 0.88, 2.84], [1.95, 7.57, 5.12], [8.39, 7.43, 1.63], [9.59, 1.84, 9.22], [9.33, 4.76, 6.29], [4.05, 0.13, 7.03], [6.59, 2.03, 0.22], [2.2, 1.02, 9.35], [5.05, 0.3, 9.67], [4.4, 8.17, 9.11], [0.85, 2.71, 7.02], [1.47, 10.5, 5.5], [3.99, 9.8, 3.97], [1.19, 2.88, 0.91], [9.36, 2.53, 2.01], [0.14, 5.2, 1.73], [10.21, 10.32, 7.72], [9.38, 1.1, 5.03], [4.71, 8.28, 6.27], [2.98, 4.35, 2.6], [5.51, 9.6, 1.74], [2.6, 9.6, 0.27], [5.47, 3.19, 2.58], [6.07, 0.61, 5.3], [3.81, 3.66, 10.38], [3.3, 5.3, 7.3], [2.29, 7.82, 2.29], [8.52, 6.82, 9.14], [7.7, 4.44, 3.31], [7.8, 3.99, 8.37], [4.92, 2.71, 8.09], [8.19, 4.43, 0.67], [2.56, 6.28, 10.19], [9.84, 8.01, 6.37], [5.01, 6.27, 1.6], [0.85, 6.23, 7.5], [8.2, 10.01, 10.41], [5.63, 5.82, 9.26], [3.44, 2.44, 5.05], [7.38, 9.24, 7.78], [3.48, 1.19, 1.66], [0.94, 2.06, 3.58], [6.95, 8.67, 4.28], [9.77, 6.72, 3.84], [0.14, 7.95, 9.9], [6.38, 3.26, 5.6], [0.18, 0.07, 1.48]], "Sn": [[3.47, 9.98, 9.0], [1.74, 0.92, 0.71], [8.89, 5.63, 2.23], [4.87, 1.95, 6.31], [3.0, 9.27, 5.75], [7.37, 2.81, 1.92], [9.85, 0.86, 3.07], [8.48, 0.15, 8.61], [10.55, 6.2, 5.66], [5.99, 10.24, 3.54], [1.07, 3.9, 2.88]], "Zn": [[5.5, 7.16, 7.82], [7.4, 4.68, 6.59], [0.66, 1.26, 8.26], [8.2, 7.55, 7.33], [6.72, 2.54, 8.94], [4.6, 4.46, 1.29], [0.87, 8.18, 3.52], [6.43, 10.47, 0.33], [9.91, 3.11, 0.11], [9.64, 3.49, 7.84], [5.87, 4.45, 4.08], [8.57, 8.3, 3.39], [7.42, 5.34, 9.73], [1.97, 4.44, 10.53], [1.54, 1.83, 5.43], [3.57, 9.47, 2.03], [1.59, 4.35, 7.58], [1.65, 7.81, 0.45], [3.51, 6.4, 2.8], [0.33, 8.51, 8.02], [7.75, 1.79, 5.6], [5.82, 7.28, 4.96], [4.43, 4.45, 8.66], [10.34, 6.12, 9.21], [5.92, 9.84, 6.79], [2.66, 6.93, 8.31], [2.97, 5.74, 5.41], [4.58, 6.95, 10.56], [10.18, 9.97, 5.7], [8.88, 8.21, 10.54], [4.51, 1.9, 10.57], [3.69, 2.41, 3.14]]}}, "density": {"method": "The volume that VASP's r²SCAN+rVV10 gave after the learned potential's quench.", "known_error": "It was 4% from the measured density (root mean square) in 45 oxide glasses and dense films.", "g_per_cm3": 5.91}, "thermal_conductivity": {"method": "Calculated by the harmonic theory of Allen and Feldman, in r²SCAN+rVV10 without spin, by our plane-wave PAW DFT code. That relaxed the cell's atoms again at its volume, to 0.003 eV/Å, and found its force constants by perturbation theory, at 500 eV and Γ. They were interpolated to 4×4×4 wavevectors, with the long-ranged forces of the Born charges. A mode's diffusivity sums its couplings to the others by the heat flux, and we gave that sum's delta function a Gaussian's standard deviation of 0.98 meV, which is four spacings of the lower half of the modes. The modes have Bose–Einstein statistics, and the structure is frozen at every temperature. Anharmonicity, the long free paths of sound waves, any electrons' heat and a film's interfaces are left out.", "known_error": "It usually reads low, and it failed its check on films. For about 55 bulk oxide glasses at room temperature, it gave a median 0.8 of the measured value, and 0.65 to 1.1 for eight in ten. About a quarter of those were measured as diffusivities, which we multiplied by our own heat capacities. For 19 oxide and nitride films the median was 0.8 too, but that range was 0.5 to 1.6, and it predicted the changes between one laboratory's films no better than assuming none. In–Zn and In–Ga–Zn oxides read 0.45 to 0.75, and no oxide of Hf or Zr could be checked. Other temperatures are nearly unchecked, and the cold values can be much lower still, as Si₃N₄'s was at 100 K.", "at_300_k_w_per_m_k": 0.773, "along_x_y_and_z_at_300_k_w_per_m_k": [0.742, 0.763, 0.814], "by_temperature_w_per_m_k": {"100 K": 0.452, "150 K": 0.583, "200 K": 0.671, "250 K": 0.732, "300 K": 0.773, "400 K": 0.823, "500 K": 0.85, "600 K": 0.865}}, "dielectric_response": {"method": "Perturbation theory in r²SCAN+rVV10 by our DFT code, on a shifted 2×2×2 mesh, with the ions' part from the harmonic modes at Γ. One soft mode can dominate that part in a cell.", "known_error": "These weren't themselves checked against measurements. In 356 oxide cells both constants were a median 2% above those of a method in VASP, whose static constant erred by about 25% against measured oxides. That one was 1.6 to 1.8 times too high for five of nine films with much La or Zr, and only 0.4 to 0.6 of the four highest measured constants, those of Nb₂O₅, SrTa₂O₆, LaLuO₃ and a bismuth borate.", "electronic_dielectric_constant": 4.3, "static_dielectric_constant": 13.2, "mean_born_charges_e": {"O": -2.05, "Sn": 3.91, "Zn": 2.12}}, "notes_on_the_results": {"remarks": ["1 of the 6 melts showed Bragg peaks at first, and ended amorphous only when cooled again, faster."]}, "run_times": ["r²SCAN+rVV10 relaxation, perturbation theory with a field and Allen–Feldman sums in our DFT code (97 atoms): 725 s on 16 vCPUs (AMD EPYC)."]}